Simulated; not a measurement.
{"material": "amorphous Hf₇₇Si₂₃ oxide", "family": "amorphous high-κ oxides", "design": {"base": "Hf", "second": "Si", "second_percent": 23, "third": null, "third_percent": 0, "fourth": null, "fourth_percent": 0, "nitrogen": 0}, "nominal_atomic_percent": {"Hf": 25.67, "O": 66.67, "Si": 7.67}, "method": "One cell of this glass, which learned potentials quenched from the melt and DFT then relaxed. One cell's values scatter about the glass's. Springs kept the hot anions from pairing. So fast a quench leaves more disorder than a real glass has, and the composition may really crystallise or unmix. VASP then calculated the cells in r²SCAN+rVV10 at one k-point, without spin. A cell counts as relaxed if no force is over 0.15 eV/Å. A learned potential proposes how the ions follow a strain or a field, and directions in which it slides are pinned. That can leave one cell's modulus a fifth too high. The moduli are Voigt's averages, an upper bound. Neighbours are counted within 1.32 times the cation's usual distance to its three nearest anions, and their means are over the cations. The mean bond length averages each kind of bond's median. The formation energy is from the elements' crystals and molecules, whose runs had their own cutoff and k-meshes, with no correction. The electrons' responses are plain r²SCAN's. The spectrum is of independent electrons on a finer mesh, with the empty bands raised by HSE06's shift. Tauc's line is fitted where α is 30,000 to 200,000 per cm, and no gap is given where it ends well below the cells' lowest transitions. The index is at 633 nm, from ε∞ in a finite field, with that spectrum's dispersion.", "check_against_measurements": {"summary": "Against measurements on dense films and bulk glasses of oxides and oxynitrides, this method's mean error, and its root-mean-square error in a change, were: density 1% low and 5% (45 cases); Young's modulus 18% low and 21% (29 cases); index 1% high and 3% (34 cases); dielectric constant κ 3% low and 37% (76 cases); Tauc gap 13% low and 23% (31 cases, and 1 with no value). Over amorphous materials of all sorts, they were 1% high and 2% for 50 bond lengths, and 1% high and 13% for 53 coordination numbers. No formation energy or thermal conductivity was compared.", "properties": {"density": {"bar": "met", "least_change_taken_as_resolved": "12%"}, "Young's modulus": {"bar": "missed, with an error in a change of 21% (23% among films), against a bar of 11% and 64% for predicting no change", "least_change_taken_as_resolved": "26%"}, "refractive index": {"bar": "missed, with an error in a change of 4.1% among films, against a bar of 3.5% and 19% for predicting no change", "least_change_taken_as_resolved": "7%"}, "dielectric constant κ": {"bar": "missed, with an error in a change of 37% (45% among films), against a bar of 15% and 90% for predicting no change", "least_change_taken_as_resolved": "57%"}, "Tauc gap": {"bar": "missed, with an error in a change of 23%, against a bar of 9% and 39% for predicting no change", "least_change_taken_as_resolved": "26%"}, "mean bond length": {"bar": "missed, with an error in a change of 2.7% among films, against a bar of 2% and 22% for predicting no change", "least_change_taken_as_resolved": "4%"}, "mean coordination number": {"bar": "missed, with an error in a change of 13% (15% among films), against a bar of 10% and 69% for predicting no change", "least_change_taken_as_resolved": "17%"}}}, "atoms_in_the_cell": {"Hf": 26, "O": 68, "Si": 8}, "density_g_per_cm3": 7.668, "youngs_modulus_gpa": 102.403, "mean_coordination": 5.853, "mean_bond_length_angstrom": 2.039, "formation_energy_ev_per_atom": -3.509, "static_dielectric_constant": 14.023, "refractive_index": 1.943, "tauc_gap_ev": 5.738, "bulk_modulus_gpa": 65.752, "shear_modulus_gpa": 41.277, "electronic_dielectric_constant": 3.681, "hse06_gap_between_levels_at_gamma_ev": 5.92, "failures": [], "structure_from_the_learned_potential": {"cubic_cell_side_angstrom": 10.94, "positions_angstrom": {"Hf": [[3.906, 5.566, 2.223], [7.851, 7.221, 9.208], [5.253, 6.066, 4.845], [0.254, 1.031, 5.818], [0.52, 9.833, 1.107], [7.699, 5.48, 2.562], [3.271, 10.507, 9.928], [2.361, 9.218, 7.292], [5.84, 8.933, 7.157], [9.27, 4.47, 10.473], [4.182, 10.807, 1.97], [3.696, 7.166, 9.766], [10.831, 5.095, 5.136], [5.929, 7.956, 1.143], [0.193, 7.668, 9.289], [6.034, 4.883, 10.488], [3.913, 8.865, 4.397], [6.402, 2.501, 1.359], [8.408, 2.391, 4.08], [3.766, 1.236, 6.776], [10.894, 3.106, 2.382], [8.306, 10.68, 2.006], [10.075, 1.247, 10.004], [6.505, 10.654, 10.072], [2.601, 4.144, 8.915], [10.179, 8.617, 6.253]], "O": [[5.195, 9.182, 2.716], [9.445, 10.56, 6.106], [0.82, 4.274, 3.627], [10.244, 2.769, 0.308], [10.434, 3.325, 6.195], [4.935, 2.081, 5.353], [9.185, 4.187, 3.589], [6.611, 3.31, 3.545], [9.428, 6.027, 6.351], [10.896, 7.397, 4.533], [3.11, 10.451, 3.564], [5.951, 6.5, 2.823], [7.034, 7.017, 7.285], [2.101, 1.548, 5.776], [2.077, 3.2, 10.546], [9.388, 8.201, 8.14], [2.516, 9.897, 1.039], [8.999, 6.903, 2.796], [4.042, 10.041, 6.169], [4.739, 1.865, 2.683], [10.069, 9.356, 2.72], [6.151, 2.866, 10.397], [3.662, 6.902, 3.739], [0.883, 10.025, 6.009], [4.113, 5.117, 9.869], [8.086, 1.771, 5.91], [2.576, 6.223, 8.223], [6.713, 10.534, 6.442], [5.3, 4.348, 1.405], [7.876, 0.099, 4.011], [2.823, 7.752, 5.912], [4.04, 7.089, 0.884], [9.332, 3.083, 8.913], [10.399, 1.723, 3.962], [1.194, 0.639, 10.542], [8.378, 8.188, 5.408], [2.17, 8.761, 9.439], [7.635, 5.147, 9.296], [4.328, 4.318, 3.927], [4.205, 8.45, 8.213], [10.569, 5.043, 1.16], [2.528, 0.105, 8.12], [4.226, 5.572, 6.435], [10.901, 1.507, 7.894], [8.24, 1.802, 2.127], [4.839, 9.531, 0.015], [3.582, 1.168, 0.312], [1.417, 6.495, 10.534], [2.107, 5.21, 1.679], [3.528, 2.823, 7.913], [7.252, 5.723, 4.925], [9.679, 6.42, 9.973], [0.53, 7.486, 1.873], [4.995, 0.218, 8.862], [7.888, 4.104, 0.986], [8.274, 0.592, 9.907], [6.298, 0.464, 1.163], [6.961, 9.103, 8.895], [5.772, 7.063, 9.924], [9.995, 0.275, 1.026], [7.277, 6.444, 0.729], [1.58, 5.386, 6.004], [0.777, 7.899, 7.393], [7.506, 9.252, 0.786], [1.529, 1.968, 1.898], [0.621, 4.196, 8.429], [5.543, 8.002, 5.351], [10.657, 9.155, 10.457]], "Si": [[5.039, 2.843, 3.965], [2.773, 6.256, 6.589], [10.307, 7.766, 3.066], [2.078, 1.832, 0.398], [7.964, 0.161, 5.672], [10.538, 3.132, 7.811], [8.02, 6.72, 5.978], [0.904, 6.047, 1.066]]}}, "structure_relaxed_by_dft": {"cubic_cell_side_angstrom": 10.884, "positions_angstrom": {"Hf": [[3.903, 5.531, 2.183], [7.805, 7.234, 9.244], [5.241, 6.015, 4.817], [0.27, 0.991, 5.777], [0.57, 9.753, 1.208], [7.662, 5.388, 2.465], [3.209, 10.505, 9.861], [2.34, 9.142, 7.24], [5.813, 8.891, 7.118], [9.321, 4.428, 10.306], [4.177, 10.767, 1.969], [3.679, 7.122, 9.696], [10.752, 5.038, 5.087], [5.905, 7.912, 1.145], [0.16, 7.753, 9.284], [6.035, 4.804, 10.328], [3.879, 8.8, 4.363], [6.391, 2.484, 1.322], [8.371, 2.383, 4.06], [3.771, 1.225, 6.788], [10.848, 3.016, 2.338], [8.312, 10.687, 1.856], [10.097, 1.127, 10.029], [6.412, 10.664, 10.034], [2.46, 4.182, 8.876], [10.117, 8.541, 6.218]], "O": [[5.172, 9.128, 2.712], [9.386, 10.474, 6.029], [0.803, 4.204, 3.605], [10.298, 2.741, 0.247], [10.343, 3.296, 6.208], [4.939, 2.113, 5.373], [9.138, 4.188, 3.562], [6.582, 3.314, 3.495], [9.407, 6.041, 6.369], [10.824, 7.294, 4.476], [3.038, 10.365, 3.521], [5.932, 6.43, 2.782], [6.996, 7.018, 7.295], [2.116, 1.492, 5.736], [2.172, 3.333, 10.605], [9.326, 8.24, 8.143], [2.527, 9.876, 1.006], [8.888, 6.866, 2.747], [4.008, 9.983, 6.125], [4.721, 1.849, 2.691], [9.978, 9.308, 2.737], [6.142, 2.766, 10.283], [3.658, 6.855, 3.692], [0.87, 9.914, 5.931], [4.104, 5.078, 9.73], [8.049, 1.739, 5.879], [2.533, 6.208, 8.164], [6.643, 10.476, 6.327], [5.315, 4.329, 1.322], [7.837, 0.141, 3.909], [2.77, 7.668, 5.849], [4.011, 7.067, 0.857], [9.129, 2.857, 8.89], [10.357, 1.709, 3.951], [1.317, 0.768, 10.425], [8.312, 8.134, 5.376], [2.153, 8.728, 9.402], [7.669, 5.138, 9.186], [4.296, 4.296, 3.88], [4.171, 8.392, 8.148], [10.499, 4.997, 1.135], [2.471, 0.086, 8.045], [4.203, 5.513, 6.398], [10.842, 1.431, 7.867], [8.252, 1.858, 2.078], [4.831, 9.536, 10.877], [3.656, 1.205, 0.314], [1.395, 6.462, 10.448], [2.073, 5.244, 1.722], [3.331, 2.813, 7.898], [7.219, 5.651, 4.954], [9.633, 6.472, 9.992], [0.467, 7.478, 1.81], [4.936, 0.276, 8.742], [7.883, 4.062, 0.86], [8.279, 0.494, 10.373], [6.253, 0.445, 1.209], [6.927, 9.142, 8.862], [5.744, 7.04, 9.845], [10.183, 0.387, 1.214], [7.239, 6.398, 0.654], [1.545, 5.254, 6.038], [0.75, 7.841, 7.385], [7.479, 9.155, 0.779], [1.62, 1.979, 1.922], [0.365, 4.136, 8.609], [5.502, 7.938, 5.328], [10.625, 9.361, 10.381]], "Si": [[5.019, 2.832, 3.959], [2.74, 6.18, 6.532], [10.19, 7.713, 3.037], [2.169, 1.911, 0.417], [7.914, 0.136, 5.572], [10.355, 3.02, 7.813], [7.968, 6.673, 5.987], [0.873, 6.016, 1.038]]}}, "run_times": ["melt and quench on the learned potential PET-MAD-S 1.6 (with VASP's single points, to correct its pressure), 6 runs (99 to 102 atoms): 5,504 to 9,120 s each on 4 vCPUs (AMD EPYC, Intel Xeon).", "r²SCAN+rVV10 relaxation in VASP, 6 runs (99 to 102 atoms): 372 to 850 s each on 16 vCPUs (AMD EPYC).", "r²SCAN response to a field in VASP, 4 runs (99 to 102 atoms): 1,213 to 2,368 s each on 16 vCPUs (AMD EPYC, Intel Xeon).", "r²SCAN+rVV10 force constants in VASP, 4 runs (99 to 102 atoms): 587 to 703 s each on 16 vCPUs (AMD EPYC, Intel Xeon).", "r²SCAN+rVV10 elastic constants in VASP, 6 runs (99 to 102 atoms): 792 to 1,336 s each on 16 vCPUs (AMD EPYC, Intel Xeon).", "HSE06 levels in VASP, 4 runs (99 to 102 atoms): 244 to 331 s each on 16 vCPUs (AMD EPYC, Intel Xeon).", "r²SCAN optical spectrum in VASP, 4 runs (99 to 102 atoms): 431 to 1,361 s each on 16 vCPUs (AMD EPYC, Intel Xeon)."]}